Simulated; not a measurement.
{"formula": "LiSr2Ge3", "space_group": "Pnnm", "property": "band gap", "method": {"name": "HSE06, without phonons or spin–orbit coupling", "program": "dft", "known_error": "In our tests HSE06 closed several narrow gaps, of up to 0.3 eV, and an optical one of 0.75 eV. A zero can also be false where the real crystal has a lower symmetry."}, "values": {"band_gap_eV": 0.0}, "structure": {"cell": {"a": 11.103, "b": 11.853, "c": 4.615}, "sites": [["Li", "4g", 0.1403, 0.2142, 0], ["Sr", "4g", 0.1788, 0.928, 0], ["Sr", "4g", 0.4502, 0.1507, 0], ["Ge", "4g", 0.1095, 0.4585, 0], ["Ge", "4g", 0.2463, 0.6354, 0], ["Ge", "4g", 0.4669, 0.5996, 0]], "relaxed_in": "r²SCAN", "starting_structure": "a calculated one from the Materials Project"}, "ground_state": {"method": "r²SCAN", "program": "dft", "energy_above_hull_meV_per_atom": 0, "band_gap_eV": 0.0, "magnetic_order": "none"}, "run_times": {"this_property": ["HSE06 single point with band energies (24 atoms, 20 k-points, bands at 10 k-points): 46 s on 32 vCPUs (Intel Xeon)."]}}